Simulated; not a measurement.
{"material": "amorphous SiO₂/largely crystalline HfO₂ with an oxide layer of 50% Nd and 50% U, at 3.6×10¹⁴ cations/cm²", "family": "thinner and thicker dipole layers between amorphous silica and largely crystalline hafnia", "design": {"dopant": "U", "codopant": "Nd", "share": 50, "cations": 4}, "added_cations_1e14_per_cm2": {"Nd": 1.81, "U": 1.81}, "method": "Learned potentials made this structure. NEP89 quenched the two films, and PET-MAD relaxed them, and then, with every mass set to 25 u, melted the middle of the stack at 5000 K, held it at 3200 K for 4.5 ps, cooled it to 1400 K in 9 ps and then to 100 K, and relaxed it. r²SCAN in our DFT code at 500 eV (PAW, Γ point, dipole correction) then relaxed it for up to 12 steps, towards 0.12 eV/Å. Atoms tagged 0 stayed where the potentials put them, and those tagged 2 moved as one body. The undoped stacks' and crystalline oxides' values were calculated beforehand in our DFT code, with the same PAW files. A threshold shift is the vacuum step of a blank, which is the same stack with a layer of HfO₂, less this stack's. The learned potential is poor for open 4f shells, so it melted La in place of Nd, and only the DFT relaxation tells the two apart. There Nd is trivalent, with its 4f electrons held in the core, so their levels are left out of the gap. The blank's layer has as many cations as this one. What HSE06 adds to the blank is taken from a blank with eight. No cell was tested for whether bonds still join the silica to the hafnia.", "check_against_measurements": "At this dose the method failed its check. With La, Al and Y, mean shifts from the blank were 0.165 V off, where predicting no shift gives 0.166, though the three came out in the measured order. From the stack with no layer, which wasn't the check's zero, they were 0.05 V off. The measured values were interpolated or scaled from other doses, and the other elements and quantities are unchecked at this one. No measured shift was compared for Nd. No measured shift was compared for U.", "limits": "There is no silicon channel, gate metal or fixed charge, and the layer was put at the interface by hand. The potentials have no explicit long-range electrostatics. PET-MAD's energies favour large dipoles more than r²SCAN's do, so it probably exaggerates differences between layers. The slab's free faces can set its gap. The melt's height is fixed by an assumed volume for each oxide, which the added thickness mostly repeats.", "note": "This is one small glass. Its step scatters from glass to glass by 0.6 to 1.2 V, depending on the layer, so only the mean of many is a prediction. A state's shares are as our DFT code divides it among the atoms, and another division would give other shares.", "caution": "Some of these results are doubtful; see the notes after them.", "zero_of_the_shifts": "The blank only adds HfO₂ to HfO₂, which should shift nothing, yet its vacuum step lies 0.21 ± 0.05 V from that of the stack with no layer, for an unknown cause. So the zero of these shifts is unsure by about that much, and those from the blank were mostly more negative than the measured ones.", "threshold_shift_of_all_cells_V": {"mean": -0.228, "standard_error": 0.063, "cells": 125, "mean_from_the_stack_with_no_layer": -0.016}, "r2SCAN": {"vacuum_step_hafnia_less_silica_eV": -0.744, "slab_gap_eV": 1.877, "highest_filled_state_shares": {"O": 0.95, "Si": 0.0, "Hf": 0.05, "Nd": 0.0, "U": 0.0}, "lowest_empty_state_shares": {"O": 0.1, "Si": 0.0, "Hf": 0.0, "Nd": 0.0, "U": 0.9}, "threshold_shift_V": -0.173, "largest_force_left_eV_per_angstrom": 0.062, "dopants": {"Nd": {"effective_coordination_number": 5.47, "oxygen_bond_angstrom": 2.372, "share_of_its_oxygens_on_Si": 0.45, "share_of_its_oxygens_on_Hf": 0.45}, "U": {"effective_coordination_number": 3.49, "oxygen_bond_angstrom": 1.95, "share_of_its_oxygens_on_Si": 0.25, "share_of_its_oxygens_on_Hf": 0.5}}, "Si_O_Si_bridges": 43, "oxygens_on_one_Si": 10, "O_O_bonds": 0}, "structure_from_the_learned_potentials": {"cell_angstrom": [10.5, 10.5, 28.0], "elements": "O Si O O O O O O Si Si O O O Si O O O Si O O Si O O O Si Si O Si Si Si Si O O O O O O Si Si O Si O Si O O O O O Si Si O O O Si O O O Si O O Si O Si O O Si Si O O O O O Hf O O O Hf O O O O O O O O O Hf O Hf O O O O O O O Hf O O O O O Hf O Hf O O O Hf O Hf Hf Hf O O O Hf O Hf Hf O O O Hf Hf O Hf O Hf O O Hf O O O Hf O Hf Hf Hf O Hf O O Nd U O O U O O O O O O O Nd", "tags": "1100001100011111010100011011000110001000100101011100010010010101011010002121112222112222121221221112211112122222121211112112212221221111121221111111111111111", "positions_angstrom": [[8.956, 4.713, 12.405], [0.796, 1.112, 9.183], [7.84, 9.416, 5.584], [8.157, 5.403, 7.374], [1.144, 0.239, 5.831], [3.814, 4.537, 5.572], [6.447, 8.887, 10.434], [6.769, 0.87, 9.629], [5.002, 1.686, 6.107], [2.759, 5.348, 6.534], [5.724, 2.92, 5.361], [0.984, 5.302, 11.544], [4.37, 10.215, 9.525], [3.28, 10.326, 10.719], [6.673, 4.367, 11.444], [4.065, 3.764, 12.032], [7.448, 3.324, 8.882], [8.004, 5.268, 11.222], [1.737, 1.59, 7.953], [1.744, 2.427, 12.309], [8.158, 5.497, 5.746], [0.932, 2.723, 5.633], [3.029, 6.828, 5.953], [8.86, 5.094, 9.833], [10.145, 9.008, 11.693], [9.995, 9.21, 8.637], [10.088, 8.589, 10.117], [0.389, 1.565, 11.88], [6.322, 9.556, 6.15], [4.019, 7.942, 6.568], [8.679, 4.283, 8.424], [4.921, 5.554, 10.033], [0.318, 10.456, 11.983], [1.177, 5.092, 6.433], [6.14, 9.698, 7.768], [0.122, 8.522, 5.588], [3.795, 1.035, 11.703], [4.744, 5.787, 8.43], [5.435, 4.437, 5.815], [9.903, 0.354, 8.686], [5.177, 4.15, 10.906], [5.652, 0.36, 5.49], [0.051, 3.935, 6.211], [5.105, 2.923, 9.89], [9.838, 3.474, 7.606], [6.493, 8.52, 13.27], [8.956, 8.503, 7.624], [1.883, 0.254, 10.014], [9.864, 4.654, 15.964], [6.247, 2.256, 8.976], [4.578, 7.365, 8.005], [5.369, 8.294, 5.736], [9.338, 4.465, 5.257], [7.152, 8.358, 11.795], [8.583, 6.984, 5.346], [2.973, 9.179, 6.478], [0.173, 2.098, 10.337], [1.333, 9.26, 6.435], [5.412, 1.902, 7.652], [8.556, 9.155, 12.051], [9.041, 8.372, 6.002], [7.598, 6.807, 11.52], [1.845, 1.586, 6.333], [0.264, 7.919, 12.699], [5.596, 4.886, 7.377], [3.372, 2.338, 12.564], [5.946, 9.991, 9.347], [3.397, 1.702, 5.924], [3.102, 8.937, 11.462], [3.217, 5.222, 8.117], [0.969, 8.95, 7.992], [6.674, 5.241, 5.116], [6.564, 7.968, 22.457], [1.275, 0.53, 15.043], [0.02, 6.23, 22.83], [6.983, 0.598, 18.325], [0.998, 0.882, 18.547], [1.892, 4.876, 13.958], [2.462, 9.726, 22.878], [5.267, 9.717, 22.827], [2.781, 4.47, 21.054], [0.062, 4.481, 20.867], [10.0, 1.084, 17.23], [6.804, 9.545, 16.042], [2.463, 6.22, 22.872], [8.037, 0.971, 21.066], [6.563, 0.969, 22.454], [7.709, 9.722, 22.884], [4.984, 4.43, 18.841], [0.068, 0.973, 20.87], [1.51, 6.546, 18.793], [0.013, 2.733, 22.821], [2.787, 0.971, 21.062], [4.1, 6.862, 13.916], [5.318, 7.963, 20.869], [8.04, 7.976, 21.073], [5.121, 7.905, 15.094], [3.956, 7.921, 16.747], [10.262, 3.332, 15.119], [5.31, 4.467, 20.861], [2.457, 2.725, 22.872], [1.373, 2.786, 18.855], [4.874, 1.047, 18.478], [9.348, 9.581, 19.227], [3.217, 0.713, 15.498], [0.07, 7.987, 20.878], [6.365, 2.996, 18.513], [8.034, 4.477, 21.061], [3.901, 6.22, 21.344], [7.704, 2.722, 22.872], [9.152, 6.226, 21.357], [1.313, 4.474, 22.45], [0.451, 4.499, 18.865], [5.316, 0.964, 20.866], [5.082, 1.211, 16.45], [5.266, 6.213, 22.822], [7.533, 6.278, 17.34], [6.867, 7.827, 18.41], [3.214, 7.956, 18.528], [7.854, 9.358, 17.909], [5.262, 2.721, 22.82], [1.485, 9.211, 18.5], [9.23, 7.985, 17.016], [1.319, 7.976, 22.46], [1.314, 0.974, 22.455], [9.3, 6.13, 19.126], [3.903, 9.721, 21.349], [7.709, 6.218, 22.882], [9.147, 2.726, 21.347], [9.745, 5.794, 14.825], [0.019, 9.734, 22.841], [3.897, 2.721, 21.343], [9.896, 2.109, 13.01], [0.549, 4.962, 16.962], [5.861, 5.35, 17.387], [8.05, 2.365, 17.779], [3.965, 2.72, 19.198], [6.559, 4.47, 22.449], [9.95, 1.278, 15.068], [9.156, 9.726, 21.361], [2.788, 7.973, 21.066], [10.478, 7.825, 18.732], [2.756, 0.885, 17.502], [9.304, 3.042, 19.164], [2.613, 6.964, 12.313], [6.565, 0.488, 14.776], [7.936, 1.85, 15.802], [4.138, 9.728, 19.171], [0.314, 4.458, 13.126], [4.033, 6.196, 19.253], [3.587, 2.12, 14.137], [6.977, 6.971, 15.56], [8.498, 4.412, 16.84], [8.77, 10.289, 14.507], [6.408, 1.58, 13.374], [4.449, 9.827, 14.683], [8.86, 7.96, 14.464]]}, "structure_after_r2SCAN": {"cell_angstrom": [10.5, 10.5, 28.0], "elements": "O Si O O O O O O Si Si O O O Si O O O Si O O Si O O O Si Si O Si Si Si Si O O O O O O Si Si O Si O Si O O O O O Si Si O O O Si O O O Si O O Si O Si O O Si Si O O O O O Hf O O O Hf O O O O O O O O O Hf O Hf O O O O O O O Hf O O O O O Hf O Hf O O O Hf O Hf Hf Hf O O O Hf O Hf Hf O O O Hf Hf O Hf O Hf O O Hf O O O Hf O Hf Hf Hf O Hf O O Nd U O O U O O O O O O O Nd", "tags": "1100001100011111010100011011000110001000100101011100010010010101011010002121112222112222121221221112211112122222121211112112212221221111121221111111111111111", "positions_angstrom": [[9.0, 4.856, 12.381], [0.784, 1.143, 9.182], [7.84, 9.416, 5.584], [8.157, 5.403, 7.374], [1.144, 0.239, 5.831], [3.814, 4.537, 5.572], [6.473, 8.939, 10.424], [6.775, 0.896, 9.627], [5.002, 1.686, 6.107], [2.759, 5.348, 6.534], [5.724, 2.92, 5.361], [1.04, 5.573, 11.565], [4.375, 10.276, 9.532], [3.294, 10.427, 10.731], [6.713, 4.423, 11.424], [4.09, 3.881, 12.003], [7.448, 3.324, 8.882], [8.029, 5.34, 11.196], [1.737, 1.59, 7.953], [1.753, 2.603, 12.21], [8.158, 5.497, 5.746], [0.932, 2.723, 5.633], [3.029, 6.828, 5.953], [8.878, 5.115, 9.812], [10.171, 9.144, 11.697], [9.995, 9.21, 8.637], [10.106, 8.645, 10.142], [0.38, 1.73, 11.841], [6.322, 9.556, 6.15], [4.019, 7.942, 6.568], [8.679, 4.283, 8.424], [4.968, 5.599, 10.014], [0.268, 10.627, 11.954], [1.177, 5.092, 6.433], [6.14, 9.698, 7.768], [0.122, 8.522, 5.588], [3.799, 1.161, 11.691], [4.744, 5.787, 8.43], [5.435, 4.437, 5.815], [9.903, 0.354, 8.686], [5.217, 4.212, 10.888], [5.652, 0.36, 5.49], [0.051, 3.935, 6.211], [5.117, 2.974, 9.884], [9.838, 3.474, 7.606], [6.538, 8.614, 13.252], [8.956, 8.503, 7.624], [1.88, 0.318, 10.032], [9.909, 5.009, 15.884], [6.24, 2.273, 8.975], [4.578, 7.365, 8.005], [5.369, 8.294, 5.736], [9.338, 4.465, 5.257], [7.181, 8.417, 11.783], [8.583, 6.984, 5.346], [2.973, 9.179, 6.478], [0.154, 2.191, 10.278], [1.333, 9.26, 6.435], [5.412, 1.902, 7.652], [8.585, 9.215, 12.075], [9.041, 8.372, 6.002], [7.611, 6.878, 11.451], [1.845, 1.586, 6.333], [0.329, 8.142, 12.764], [5.596, 4.886, 7.377], [3.37, 2.481, 12.519], [5.945, 10.025, 9.342], [3.397, 1.702, 5.924], [3.133, 9.065, 11.513], [3.217, 5.222, 8.117], [0.969, 8.95, 7.992], [6.674, 5.241, 5.116], [6.617, 8.466, 22.396], [1.304, 0.743, 15.048], [0.073, 6.728, 22.77], [7.03, 1.028, 18.26], [1.065, 1.383, 18.522], [1.924, 5.181, 13.933], [2.515, 10.224, 22.817], [5.32, 10.216, 22.766], [2.834, 4.969, 20.993], [0.114, 4.98, 20.806], [10.055, 1.543, 17.208], [6.838, 9.877, 15.985], [2.516, 6.718, 22.811], [8.09, 1.47, 21.006], [6.616, 1.467, 22.393], [7.762, 10.22, 22.823], [5.003, 4.902, 18.797], [0.121, 1.471, 20.81], [1.537, 7.005, 18.747], [0.066, 3.231, 22.76], [2.84, 1.469, 21.002], [4.107, 7.15, 14.043], [5.371, 8.461, 20.808], [8.092, 8.474, 21.012], [5.22, 8.234, 15.088], [4.015, 8.44, 16.729], [10.332, 3.651, 15.083], [5.363, 4.966, 20.8], [2.51, 3.223, 22.812], [1.408, 3.288, 18.811], [4.955, 1.538, 18.439], [9.389, 10.05, 19.162], [3.255, 0.964, 15.486], [0.122, 8.485, 20.817], [6.35, 3.39, 18.416], [8.086, 4.975, 21.0], [3.954, 6.718, 21.283], [7.757, 3.22, 22.812], [9.204, 6.724, 21.296], [1.366, 4.972, 22.39], [0.525, 5.019, 18.808], [5.369, 1.462, 20.805], [5.127, 1.567, 16.373], [5.319, 6.712, 22.762], [7.677, 6.702, 17.381], [6.963, 8.276, 18.382], [3.287, 8.456, 18.507], [7.904, 9.804, 17.83], [5.315, 3.219, 22.759], [1.55, 9.689, 18.458], [9.31, 8.449, 16.931], [1.372, 8.474, 22.4], [1.367, 1.473, 22.394], [9.339, 6.607, 19.035], [3.956, 10.219, 21.288], [7.762, 6.717, 22.821], [9.2, 3.224, 21.286], [9.796, 6.091, 14.69], [0.072, 10.232, 22.781], [3.95, 3.22, 21.282], [9.945, 2.331, 12.996], [0.582, 5.375, 16.877], [6.011, 5.792, 17.434], [8.094, 2.82, 17.736], [3.991, 3.194, 19.151], [6.612, 4.968, 22.388], [10.011, 1.568, 15.064], [9.208, 10.224, 21.3], [2.84, 8.472, 21.005], [10.548, 8.336, 18.672], [2.796, 1.362, 17.454], [9.32, 3.524, 19.115], [2.554, 7.205, 12.499], [6.596, 0.883, 14.77], [7.977, 2.212, 15.753], [4.197, 10.223, 19.122], [0.368, 4.644, 13.092], [4.073, 6.674, 19.184], [3.54, 2.343, 14.103], [7.086, 7.319, 15.577], [8.552, 4.784, 16.765], [8.805, 10.621, 14.482], [6.382, 1.963, 13.367], [4.563, 10.169, 14.601], [8.87, 8.287, 14.477]]}, "notes_on_the_results": {"known_limit": "Where our DFT code holds a lanthanide's 4f shell in the core, it uses pslibrary's PAW files with an added f projector. That projector was set by agreement with VASP, so a repeat in VASP isn't wholly independent. "}, "run_times": ["melt and quench of 2 cells with the learned potential PET-MAD, 64 runs (157 atoms): 1,991 to 5,179 s each on 4 vCPUs (AMD EPYC, Intel Xeon).", "r²SCAN relaxation in our DFT code, 126 runs (157 atoms): 367 to 2,082 s each on 16 vCPUs (AMD EPYC, Intel Xeon).", "HSE06 single point in our DFT code, 4 runs (157 atoms): 545 to 947 s each on 16 vCPUs (AMD EPYC)."]}